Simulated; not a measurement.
{"formula": "Cd5Te4S", "space_group": "R3m", "property": "band gap under pressure", "method": {"name": "r²SCAN+rVV10, from cells of slightly less and more volume with the shape and atoms relaxed, at 0 K", "program": "dft", "known_error": "In our tests of r²SCAN on nine mostly stiff crystals without moments, the gap's dE/d ln V was on average 1.0 eV from the measured one and its dE/dP 7 meV per GPa, though a soft crystal's error per GPa can be many times that."}, "notes": ["The slopes leave out spin–orbit coupling, which can change them.", "The remaining notes are on the crystal's structure and ground state.", "Without spin–orbit coupling, a narrow gap in r²SCAN+rVV10 of a compound of Sb, Te, Hg or Tl can be too wide as well as too narrow.", "With spin–orbit coupling a gap in r²SCAN+rVV10 is usually too narrow, so it needn't be nearer the real one than the gap without."], "values": {"gap_slope_with_pressure_meV_per_GPa": 22.5, "gap_slope_with_log_volume_eV": -1.01, "least_direct_gap_slope_with_log_volume_eV": -1.01, "hydrostatic_bulk_modulus_GPa": 45.1}, "structure": {"cell": {"a": 4.513, "c": 55.361}, "sites": [["Cd", "3a", 0, 0, 0], ["Cd", "3a", 0, 0, 0.1949], ["Cd", "3a", 0, 0, 0.3898], ["Cd", "3a", 0, 0, 0.5974], ["Cd", "3a", 0, 0, 0.7923], ["Te", "3a", 0, 0, 0.1441], ["Te", "3a", 0, 0, 0.5466], ["Te", "3a", 0, 0, 0.7416], ["Te", "3a", 0, 0, 0.949], ["S", "3a", 0, 0, 0.3441]], "relaxed_in": "r²SCAN+rVV10", "starting_structure": "a calculated one from the Materials Project"}, "ground_state": {"method": "r²SCAN+rVV10", "program": "dft", "energy_above_hull_meV_per_atom": 31, "band_gap_eV": 0.7, "band_gap_with_spin_orbit_eV": 0.44, "magnetic_order": "none"}, "notes_on_the_results": {"notes": ["With 2% less and more volume (steps of 0.02 in ln V), and the shape and atoms relaxed, the pressure changes by +0.94 and −0.86 GPa, which is a bulk modulus of 45.1 GPa. Each 1% of volume changes a by 0.34% and c by 0.32%.", "The r²SCAN+rVV10 gap changes by +18 meV when squeezed and by −22 meV when stretched, so dE/d ln V is −1.01 eV and dE/dP is 22.5 meV per GPa.", "The gap stays direct, so the least direct gap has nearly the same slope."]}, "run_times": {"this_property": ["r²SCAN+rVV10 relaxation in a fixed cell, 5 runs (10 atoms, 128 k-points): from 9 s (1 step) to 20 s (5 steps) on 16 vCPUs (AMD EPYC), summing to 67 s.", "r²SCAN+rVV10 single point with band energies, 3 runs (10 atoms, 100 k-points): from 21 s (bands at 15 k-points) to 22 s (bands at 22 k-points) on 4 vCPUs (AMD EPYC), summing to 65 s.", "Together these used 22 vCPU-minutes."]}}